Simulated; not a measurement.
{"formula": "RbYSe4", "space_group": "P4/nbm", "property": "refractive index and optical absorption", "method": {"name": "r²SCAN+rVV10 by independent particles, moved to HSE06's gap, without excitons, local fields, phonons or spin–orbit coupling", "program": "dft", "known_error": "In our tests on 54 crystals with direct gaps over 1.2 eV, it missed the refractive index measured below the gap by 3% on average, while Abbe numbers were about a quarter too high, and absorption near the edge was often only half the measured."}, "notes": ["Local fields, which are strong in a molecule or a molecular ion, would lower the index most along its bonds, and can halve the birefringence.", "The onsets share the error of HSE06's gap. In our tests on 150 semiconductors to which it gave 1 to 4 eV, HSE06 missed the measured gap by 0.3 eV on average, and was up to about 1 eV too narrow in ionic ones."], "caution": "The crystal's structure or ground state is in some doubt; see the notes after the results.", "structure": {"origin_choice": 2, "cell": {"a": 6.258, "c": 8.495}, "sites": [["Rb", "2a", 0.25, 0.25, 0], ["Y", "2b", 0.25, 0.25, 0.5], ["Se", "8m", 0.1144, 0.8856, 0.2989]], "relaxed_in": "r²SCAN+rVV10", "starting_structure": "a calculated one, made by putting other elements into a structure from the Materials Project or the Crystallography Open Database and relaxing it with the learned potential PET-OMat"}, "values": {"refractive_index_at_long_wavelengths": 2.57, "electronic_permittivity": 6.6, "refractive_index_at_589_nm": 2.85, "refractive_index_at_589_nm_by_polarisation": {"across c": 3.07, "along c": 2.33}, "birefringence_at_long_wavelengths": 0.539, "birefringence_at_589_nm": 0.745, "abbe_number": null, "onset_of_direct_absorption_at_1_per_μm_eV": 2.46, "onset_above_band_gap_eV": 1.2, "onset_of_direct_absorption_at_10_per_μm_eV": 2.73, "direct_absorption_at_589_nm_per_μm": 0, "efficiency_of_an_ideal_solar_cell_0.5_μm_thick_by_direct_absorption_percent": 5.9}, "ground_state": {"method": "r²SCAN+rVV10", "program": "dft", "energy_above_hull_meV_per_atom": 0, "magnetic_order": "none"}, "notes_on_the_results": {"notes": ["Every transition is moved up by 0.50 eV, which makes the least direct gap 2.11 eV, as in HSE06. The band gap in HSE06 is 1.26 eV, and without phonons nothing is absorbed between the two.", "The transition across r²SCAN+rVV10's least direct gap, at Γ, is forbidden or nearly so: its Kane energy 2|p|²/m is under 0.01 eV. The first transition at that point whose mean Kane energy is 1 eV or more lies 1.73 eV higher.", "Direct absorption that is under 1 per μm, but can still matter in a thick piece, begins at the least direct gap of 2.11 eV.", "Some polarisation reaches 1 per μm at 2.44 eV, and at 2.63 eV all of them do, a spread of 0.20 eV. By axis, it is first reached at 2.44 eV across c and 2.63 eV along c.", "Up to 9 eV, the mean ε₂, smoothed by 0.1 eV, has peaks of 4.0 at 3.2 eV, 12 at 4.3 eV, 6.6 at 6.5 eV and 6.5 at 7.5 eV.", "The mean index rises by 0.3733 from 656 to 486 nm, for an Abbe number of 4.9, which doesn't count, since the crystal absorbs at or near those wavelengths.", "Sunlight (AM1.5G) offers 37.3 mA/cm² above the band gap of 1.26 eV, of which a film 500 nm thick on a mirror, with no reflection at its front, absorbs 7.0 by direct transitions. With only the radiative loss of a perfect absorber with that gap, a film's efficiency would be 5.9%. With so indirect a gap a real film also absorbs with a phonon's help, as silicon does, and could be far more efficient.", "The remaining notes are on the crystal's structure and ground state.", "At its size, the gap in r²SCAN+rVV10 is typically 20 to 40% too narrow, by our tests, and can be under half the real one."]}, "run_times": {"this_property": ["HSE06 single point with band energies (12 atoms, 54 k-points, bands at 6 k-points): 51 s on 16 vCPUs (Intel Xeon).", "r²SCAN+rVV10 single point with independent-particle optics (12 atoms, 96 k-points, 48-point k-mesh for the optics, 154 bands, k·p interpolation between the k-points): 99 s on 4 vCPUs (Intel Xeon).", "r²SCAN+rVV10 single point with independent-particle optics (12 atoms, 96 k-points, 1 k-point for the optics, 33 empty bands): 33 s on 4 vCPUs (Intel Xeon).", "Together these used 22 vCPU-minutes."]}}